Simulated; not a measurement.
{"formula": "TlZn3GaO6", "space_group": "R3m", "property": "refractive index and optical absorption", "method": {"name": "r²SCAN by independent particles, moved to HSE06's gap, without excitons, local fields, phonons or spin–orbit coupling", "program": "dft", "known_error": "In our tests on 54 crystals with direct gaps over 1.2 eV, it missed the refractive index measured below the gap by 3% on average, while Abbe numbers were about a quarter too high, and absorption near the edge was often only half the measured."}, "notes": ["The onsets share the error of HSE06's gap. In our tests on 31 oxides and halides of Zn, Cd, Ga, In, Ge, Sn or Sb, HSE06's gap was nearly always narrower than the measured one, by 0.55 eV on average.", "The remaining notes are on the crystal's structure and ground state.", "The gap of an oxide of Zn, Cd, In or tetravalent Sn in r²SCAN is often half the real one."], "caution": "Some of these results are doubtful; see the notes after them.", "structure": {"cell": {"a": 3.333, "c": 41.589}, "sites": [["Tl", "3a", 0, 0, 0], ["Zn", "3a", 0, 0, 0.1365], ["Zn", "3a", 0, 0, 0.258], ["Zn", "3a", 0, 0, 0.742], ["Ga", "3a", 0, 0, 0.8638], ["O", "3a", 0, 0, 0.0891], ["O", "3a", 0, 0, 0.1969], ["O", "3a", 0, 0, 0.3047], ["O", "3a", 0, 0, 0.695], ["O", "3a", 0, 0, 0.8168], ["O", "3a", 0, 0, 0.9106]], "relaxed_in": "r²SCAN", "starting_structure": "a calculated one, made by putting other elements into a structure from the Materials Project or the Crystallography Open Database and relaxing it with the learned potential PET-OMat"}, "values": {"refractive_index_at_long_wavelengths": 2.05, "electronic_permittivity": 4.2, "refractive_index_at_589_nm": 2.21, "refractive_index_at_589_nm_by_polarisation": {"across c": 2.21, "along c": 2.19}, "birefringence_at_long_wavelengths": 0.009, "birefringence_at_589_nm": 0.025, "abbe_number": null, "onset_of_direct_absorption_at_1_per_μm_eV": 2.24, "onset_above_band_gap_eV": 0.21, "onset_of_direct_absorption_at_10_per_μm_eV": 3.53, "direct_absorption_at_589_nm_per_μm": 0.71, "efficiency_of_an_ideal_solar_cell_0.5_μm_thick_by_direct_absorption_percent": 18.1}, "ground_state": {"method": "r²SCAN", "program": "dft", "energy_above_hull_meV_per_atom": 28, "magnetic_order": "none"}, "notes_on_the_results": {"notes": ["Every transition is moved up by 1.07 eV, which makes the least direct gap 2.03 eV, as in HSE06. That is also its band gap.", "The transition across r²SCAN's least direct gap, at Γ, is weak: its Kane energy 2|p|²/m is 0.56 eV, as a mean over polarisations (0.84 across c and 0.00 along c). That is summed over the 2 transitions within about 0.03 eV of the lowest. The first transition at that point whose mean Kane energy is 1 eV or more lies 0.25 eV higher.", "Some polarisation reaches 1 per μm at 2.10 eV, and at 2.55 eV all of them do, a spread of 0.45 eV. By axis, it is first reached at 2.10 eV across c and 2.55 eV along c.", "Up to 9 eV, the mean ε₂, smoothed by 0.1 eV, has a peak of 3.6 at 7.8 eV.", "Light of 589 nm lies above the direct gap, so the index there is the real part of a complex one, which we haven't tested and which can change fast with the wavelength. The mean index rises by 0.1092 from 656 to 486 nm, for an Abbe number of 11.0, which doesn't count, since the crystal absorbs at or near those wavelengths.", "Sunlight (AM1.5G) offers 14.0 mA/cm² above the band gap of 2.03 eV, of which a film 500 nm thick on a mirror, with no reflection at its front, absorbs 11.4. With only the radiative loss of a perfect absorber with that gap, a film's efficiency would be 18.1%. That is as uncertain as the absorption near the edge.", "The shift exceeds the gap that it corrects, so the strength of the absorption near the edge is uncertain. If p, d or f levels of Tl form a band edge, spin–orbit coupling mixes them, which can brighten a weak or forbidden transition, though not one that parity forbids, and can shrink the spread between polarisations."]}, "run_times": {"this_property": ["HSE06 single point with band energies (11 atoms, 128 k-points, bands at 1 k-point): 24 s on 16 vCPUs (AMD EPYC).", "r²SCAN single point with independent-particle optics (11 atoms, 242 k-points, 121-point k-mesh for the optics, 80 bands, k·p interpolation between the k-points): 44 s on 4 vCPUs (Intel Xeon).", "r²SCAN single point with independent-particle optics (11 atoms, 242 k-points, 1 k-point for the optics, 15 empty bands): 30 s on 4 vCPUs (Intel Xeon).", "Together these used 11 vCPU-minutes."]}}